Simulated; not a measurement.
{"formula": "SrMg2MnN4", "space_group": "Pmn2_1", "property": "band gap", "method": {"name": "HSE06, without phonons or spin–orbit coupling", "program": "dft", "known_error": "In our tests on 44 magnetic insulators of 3d metals, HSE06 missed the measured gap, mostly an edge of absorption, by 0.7 eV on average, and was usually too wide."}, "notes": ["The least direct gap is taken within one spin.", "HSE06's band edges were sought on its k-mesh, at points where the ground state's bands lie at or near their edges, and where its own levels pointed to a narrower gap. So a place that symmetry doesn't fix is usually taken from those bands, and is only rough.", "HSE06 can hold up moments and open a false gap in a compound that is really a metal, as many with one d electron or a mixed valence are.", "Coordinates of k are in the reciprocal axes of the conventional cell.", "The remaining notes are on the crystal's structure and ground state.", "r²SCAN can give a metal moments that are too large, or that the real one lacks, and can choose the wrong order."], "caution": "The crystal's structure or ground state is in some doubt; see the notes after the results.", "structure": {"cell": {"a": 7.287, "b": 5.54, "c": 5.372}, "sites": [["Sr", "2a", 0, 0.1647, 0], ["Mg", "4b", 0.2437, 0.3283, 0.4863], ["Mn", "2a", 0, 0.8014, 0.4755], ["N", "2a", 0, 0.1184, 0.5119], ["N", "2a", 0, 0.7398, 0.1586], ["N", "4b", 0.191, 0.6754, 0.6105]], "relaxed_in": "r²SCAN", "starting_structure": "a calculated one from the Alexandria database"}, "values": {"band_gap_eV": 1.28, "gap_type": "indirect", "valence_top_at": "near k = (0, 0.2, 0.33)", "conduction_bottom_at": "zone-boundary point k = (0, 0.5, 0.5)", "least_direct_gap_eV": 1.42, "least_direct_gap_at": "near k = (0, 0.4, 0.33)"}, "ground_state": {"method": "r²SCAN", "program": "dft", "energy_above_hull_meV_per_atom": 137, "band_gap_eV": 0.0, "magnetic_order": "ferromagnetic", "kind_of_order_is_decided_in_this_method": false}, "notes_on_the_results": {"notes": ["Both edges belong to the majority spin.", "The structure was relaxed as a metal's, since r²SCAN leaves it no gap.", "The remaining notes are on the crystal's structure and ground state.", "The magnetic order is undecided, since the lowest states are too close to rank with confidence.", "The gap depends on the order: in r²SCAN and on the same k-points, another state, with opposed spins and no net moment, has a gap of 0.22 eV.", "The ground state's bands, in r²SCAN, touch or overlap only slightly, and that functional can close a real gap."]}, "run_times": {"this_property": ["HSE06 single point with band energies (16 atoms, 90 k-points, bands at 7 k-points, spin-polarised): 73 s on 16 vCPUs (AMD EPYC)."]}}